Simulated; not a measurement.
{"formula": "Ca3Y2UAs6", "space_group": "C2/m", "property": "refractive index and optical absorption", "method": {"name": "r²SCAN with spin–orbit coupling, by independent particles, with the shift that would give HSE06's gap without the coupling, and without excitons, local fields or phonons", "program": "dft", "known_error": "In our tests it missed 15 measured gaps of compounds of Tl, Pb or Bi by 0.4 eV on average, mostly too low, and eight refractive indices were 4% too high."}, "notes": ["Each transition is smeared by 0.1 eV, which limits how well an onset is placed.", "The remaining notes are on the crystal's structure and ground state.", "With spin–orbit coupling a gap in r²SCAN+rVV10 is usually too narrow, so it needn't be nearer the real one than the gap without."], "caution": "Some of these results are doubtful; see the notes after them.", "values": {"refractive_index_at_long_wavelengths": 3.45, "electronic_permittivity": 11.9, "refractive_index_at_589_nm": 3.98, "refractive_index_at_589_nm_by_polarisation": {"at 38° from c": 3.85, "along b": 4.03, "at 19° from a": 4.07}, "birefringence_at_long_wavelengths": 0.235, "birefringence_at_589_nm": 0.22, "abbe_number": null, "onset_of_direct_absorption_at_1_per_μm_eV": 1.24, "onset_above_band_gap_eV": 0.04, "onset_of_direct_absorption_at_10_per_μm_eV": 1.64, "direct_absorption_at_589_nm_per_μm": 32, "efficiency_of_an_ideal_solar_cell_0.5_μm_thick_by_direct_absorption_percent": 31.8}, "structure": {"cell": {"a": 7.149, "b": 12.373, "c": 7.213, "beta": 109.28}, "sites": [["Ca", "2a", 0, 0, 0], ["Ca", "4g", 0, 0.3298, 0], ["Y", "4h", 0, 0.1662, 0.5], ["U", "2d", 0, 0.5, 0.5], ["As", "4i", 0.2596, 0, 0.731], ["As", "8j", 0.2368, 0.3404, 0.7325]], "relaxed_in": "r²SCAN+rVV10", "starting_structure": "a calculated one from the Alexandria database"}, "ground_state": {"method": "r²SCAN+rVV10", "program": "dft", "energy_above_hull_meV_per_atom": 29, "magnetic_order": "none"}, "notes_on_the_results": {"notes": ["Every transition is moved up by 0.59 eV, which without the coupling would make the least direct gap 1.36 eV, as in HSE06. The coupling narrows r²SCAN's least direct gap by 0.14 eV, to 0.62 eV, which the shift makes 1.21 eV. It narrows r²SCAN's band gap by 0.13 eV, and the same change turns the 1.33 eV in HSE06 into 1.20 eV.", "The polarisations' onsets lie close together: their spread, from where one reaches 1 per μm to where all do, is 0.03 eV.", "Up to 8 eV, the mean ε₂, smoothed by 0.1 eV, has peaks of 14 at 2.6 eV and 9.2 at 6.3 eV.", "Light of 589 nm lies above the direct gap, so the index there is the real part of a complex one, which we haven't tested and which can change fast with the wavelength. The mean index doesn't rise from 656 nm to 486, where it is 4.25 and 3.69, so it has no Abbe number.", "Sunlight (AM1.5G) offers 39.9 mA/cm² above the band gap of 1.20 eV, of which a film 500 nm thick on a mirror, with no reflection at its front, absorbs 38.1. With only the radiative loss of a perfect absorber with that gap, a film's efficiency would be 31.8%.", "Without the coupling, by the same functional and shift, absorption would reach 1 per μm at 1.36 eV, which is 0.03 eV above its band gap of 1.33 eV; at 589 nm the absorption would be 26 per μm and the index 4.71; a film's efficiency would be 32.1%.", "With an empty 5f shell, the real absorption can begin far under HSE06's gap. UO₃'s begins about 1 eV under it (Wei et al., Chem. Sci. 16, 6744, 2025), and uranyl salts absorb from 2.5 eV (Skrodzki et al., Sci. Rep. 8, 11629, 2018), though our HSE06 gives UO₂F₂ a gap of 5.0 eV. r²SCAN misplaces the f levels of uranium, so the transitions from or to them are unreliable.", "HSE06's own gap with the coupling is 1.01 eV, where this spectrum takes 1.20.", "The remaining notes are on the crystal's structure and ground state.", "At its size, the gap in r²SCAN+rVV10 is typically 20 to 40% too narrow, by our tests, and can be under half the real one."]}, "run_times": {"this_property": ["r²SCAN single point, 2 runs (12 atoms): 19 s (32 k-points) and 45 s (135 k-points) on 4 vCPUs (Intel Xeon).", "r²SCAN single point with band energies, 2 runs (12 atoms, 84 k-points): 21 s (bands at 65 k-points) and 25 s (bands at 151 k-points) on 16 vCPUs (AMD EPYC).", "r²SCAN single point with band energies (12 atoms, 84 k-points, bands at 17 k-points): 43 s on 4 vCPUs (Intel Xeon).", "HSE06 single point with band energies (12 atoms, 63 k-points, bands at 8 k-points): 2.9 min on 16 vCPUs (AMD EPYC).", "r²SCAN+SOC single point with band energies (12 atoms, 60 k-points, with a search for the band edges over many further k-points): 39 s on 16 vCPUs (Intel Xeon).", "r²SCAN+SOC ground state and band symmetries (12 atoms, 4×4×4 k-mesh): 1.8 min on 16 vCPUs (Intel Xeon).", "r²SCAN+SOC single point with independent-particle optics (12 atoms, 5×5×5 k-mesh, 10×10×10 k-mesh for the optics, 186 empty bands): 51 min on 32 vCPUs (Intel Xeon).", "r²SCAN single point with independent-particle optics (12 atoms, 5×5×5 k-mesh, 10×10×10 k-mesh for the optics, 171 bands): 88 s on 16 vCPUs (Intel Xeon).", "r²SCAN single point with independent-particle optics (12 atoms, 96 k-points, 48-point k-mesh for the optics, 171 bands, k·p interpolation between the k-points): 3.0 min on 4 vCPUs (Intel Xeon).", "Together these used 30 vCPU-hours."]}}